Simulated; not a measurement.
{"material": "amorphous Ti₀.₉Lu₀.₁O₁.₉₅ on monolayer MoSe₂", "family": "amorphous insulators on monolayer channels", "design": {"channel": "MoSe2", "host": "Ti", "guest": "Lu", "share": 0.1, "nitrogen": 0}, "what": "band alignment of amorphous Ti₀.₉Lu₀.₁O₁.₉₅ and monolayer MoSe₂, as the mean of 15 stacks", "method": "A stack is periodic, with one perfect trigonal prismatic sheet of 12 formula units between the two faces of a film of the insulator. The film was melted and quenched alone by the learned potential PET-MAD, with every mass set to 25 u, and four hydrogens on each face, which extra anions balance (two H₂O in an oxide). Restraints kept it within 21 Å, the anions apart, and each hydrogen on an anion near its face. That potential, with D3's dispersion, laid the sheet on the film and set the stack's height. Then r²SCAN+rVV10 relaxed its atoms for up to about eight steps at Γ, and r²SCAN at one other k-point lined up the sheet and the film's middle by the potentials at their atoms. The insulator's edges are medians over 6 cells of the glass alone, which PET-MAD quenched and r²SCAN relaxed. They are from PBE0 with 1/ε∞ of exact exchange, in one snapshot of PET-MAD's zero-point and 300 K vibrations. The sheet is cut from the 2H crystal, as r²SCAN+rVV10 relaxes that. Its edges are the free sheet's in HSE06, each moved as spin–orbit coupling moves r²SCAN's. The code is our DFT code, but for the crystal, the spin–orbit shifts and the glass's ε∞, which are VASP's. VASP is version 6.6.1, in our patched build r9 for the channel, and our patched build r10 for the permittivity. Stacks and cells of the glass are tested by their structures, with limits of our own, and those that fail are left out of the means. A stack fails if its film flew apart in the melt, if its film is polarised, if it holds a molecule of N₂, or if it partly crystallised. A cell of the glass fails for either of the last two reasons, and also counts as partly crystallised if neighbouring cations' bond-order vectors q₆ overlap by over 0.5 on average. One with a bond between two anions is also run in r²SCAN on 2×2×2 k-points, and fails unless it has a gap of at least 0.5 eV there. Any that fail several tests are counted under only one. The method's own check against measurements was made without these tests. A film counts as polarised if its ions' formal charges, such as −2 for O, add up to a dipole of over 15 e Å, or if its potential varies by over 1 eV with depth. That potential is r²SCAN's at the atoms, less the bulk glass's, averaged over each of six layers 3 Å deep, and without the part that the two surfaces share in the median of this design's films. In 3 of the 6 cells of the glass that count, the conduction edge passes over a different number of empty levels in the snapshot than at rest, so its shift with the vibrations is partly a change of level. PET-MAD gives forces in two ways, as the gradient of its energy and by a quicker direct prediction, which needn't agree with it. The glass alone was quenched with the gradient. The stacks, and the glasses in the method's own check against measurements, were quenched with the direct forces. The optical permittivity is from r²SCAN in VASP.", "check_against_measurements": {"summary": "This method failed its check, against 20 barriers for holes by photoemission on MoS₂ and WS₂ of one or more layers. A change of insulator was 1.31 eV off (root mean square), where 0.5 was allowed and predicting no change gives 1.28. The values were 1.0 eV off, and the worst, one each of TiO₂ and ZnO, 2.5 eV. Three changes of channel on silica were 0.95 eV off, against 0.57. Six conduction edges by internal photoemission were from 0.4 eV too low to 1.4 eV too high. These figures are from before hydrogen was tethered to the anions in the melt. The channel's gap, which the barrier for electrons subtracts, is unchecked, as are the density, the permittivity and the bonds.", "properties": {}}, "caveats": ["A stack has a gap if r²SCAN gives it over 0.3 eV at its one k-point. The others are averaged in, and the mean is unsound if they are the majority.", "By our own rule, a cell is partly crystallised if its cations' strongest Bragg peak is over half a perfect crystal's. Glassy ones have 0.15 to 0.4 of it, and some lie between.", "The hybrid's gaps of these glasses can miss those of real films by about 2 eV either way. Silica's is 9.9 eV against a measured 8.9 (Afanas'ev and Stesmans, 2000).", "The quick quench leaves defects in some films, such as molecules of water, or silicon with under four anions."], "caution": "Some of these results are doubtful; see the notes after them.", "percent_of_stacks_with_a_gap": 100.0, "channel_gap_ev": 1.799, "values": {"electron_barrier_ev": 0.239, "hole_barrier_ev": 2.793, "insulator_gap_ev": 4.831, "density_g_cm3": 3.837, "optical_permittivity": 4.429}, "standard_errors_of_sampling": {"electron_barrier_ev": 0.061, "hole_barrier_ev": 0.06, "insulator_gap_ev": 0.077, "density_g_cm3": 0.053, "optical_permittivity": 0.048}, "standard_deviation_between_stacks_ev": 0.129, "with_the_glass_edges_from": {"r2scan": {"electron_barrier_ev": -0.476, "hole_barrier_ev": 2.045}, "hse06": {"electron_barrier_ev": 0.053, "hole_barrier_ev": 2.71}, "dielectric_dependent_pbe0_at_rest": {"electron_barrier_ev": 0.33, "hole_barrier_ev": 2.98}}, "tests_of_the_structures": {"stacks": {"calculated": 15, "passed": 15}, "cells_of_the_glass": {"calculated": 6, "passed": 6}}, "estimate_for_four_sheets": {"how": "No such stack was calculated. Four free sheets' edges are placed by the potentials at their outermost sheet's atoms, in the monolayer's line-up. They are from a 6×6 k-mesh, which can widen the gap by about 0.1 eV.", "electron_barrier_ev": 0.278, "hole_barrier_ev": 3.014, "channel_gap_ev": 1.539}, "definitions": "The barrier for holes is the channel's valence edge less the insulator's, and that for electrons is the insulator's conduction edge less the channel's. By our own rule, the glass's valence edge passes over one filled level for every 20 anions, which in oxides usually puts it 0.2 to 0.7 eV under the highest, and with nitrogen can put it further. Its conduction edge passes over up to as many empty levels that are spread over fewer than ten atoms.", "notes_on_the_results": {"caveats": ["The barriers rest on the dipoles of the film's faces, which the potential and the assumed amount of hydrogen set, and the standard errors leave that out. The potential feels no long-range field, and nothing keeps a film unpolarised. So a stack's barriers are for the film's middle, between faces whose own can differ by up to 1 eV in the stacks that count. An insulator that is grown on a sheet may meet it quite differently, and its screening of the sheet's gap isn't included."]}, "run_times": ["r²SCAN and HSE06 on the channel in our DFT code, 2 runs (3 to 12 atoms): 10 to 58 s each on 16 vCPUs (AMD EPYC).", "melt and quench of the film with PET-MAD, 16 runs (133 atoms): 1,618 to 2,297 s each on 4 vCPUs (AMD EPYC).", "relaxation of the sheet on the film with PET-MAD and D3, 16 runs (169 atoms): 446 to 857 s each on 4 vCPUs (AMD EPYC).", "r²SCAN+rVV10 relaxation of the stack in our DFT code, 15 runs (169 atoms): 89 to 250 s each on 16 vCPUs (AMD EPYC).", "melt, quench and vibrations of the glass with PET-MAD, on its energy's gradient, 6 runs (106 atoms): 4,330 to 4,583 s each on 4 vCPUs (AMD EPYC).", "r²SCAN relaxation of the glass in our DFT code, 6 runs (106 atoms): 146 to 385 s each on 16 vCPUs (AMD EPYC).", "levels of the glass in our DFT code, once with HSE06 and twice with dielectric-dependent PBE0, 6 runs (106 atoms): 308 to 841 s each on 16 vCPUs (AMD EPYC).", "r²SCAN+rVV10 relaxation of the stack in our DFT code, with no result as it stopped with an error, 2 runs: 233 to 266 s each on 16 vCPUs (AMD EPYC, Intel Xeon)."]}